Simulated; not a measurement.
{"formula": "Zr2PtSi", "space_group": "Amm2", "property": "orbital make-up of the electronic states", "method": {"name": "r²SCAN, with Löwdin's projections of the states", "program": "our DFT code", "known_error": "In our tests on 61 crystals, our DFT code and VASP agreed within 0.05 eV on a centre and 1 point on a share nine times in ten, but another choice of orbitals often changes a share by 10 to 60% of itself, and typically moves a centre by 0.1 eV, or by 0.3 for an early metal's d and 0.7 for a metal's p."}, "notes": ["Our DFT code projects the states on free atoms' orbitals, made orthogonal by Löwdin's method, and our own script averages over energy, so counts and shares are approximate.", "A shell's centre is the mean energy of the middle 80% of its filled states, over all its element's atoms, and its marks are the means around their 10% and 90% points. Its count includes its share of the bonds, so a formally empty shell has one too.", "Energies are from the Fermi level, and states are counted down to −12 eV, or −17 for Zr 4d and Si 3p. A shell may have gaps between its marks, so its centre is a mean and needn't be a level. Weight in a distant band can pull a mark far out, and the centre too.", "Densities of states are of both spins, and are converged to about 5%, except beside narrow peaks and in dips. Those at the Fermi level are averaged over about 0.1 eV, so beside a steep edge they take in its tail.", "The rest of the states lies in shells that aren't named, such as most elements' outer s, or in no orbital, as between the atoms. Most metals' empty p shells aren't projected on, so their neighbours' counts and shares take in part of that weight.", "These states are calculated without spin–orbit coupling, which would split Pt 5d."], "values": {"filled_shells": {"Zr 4d": {"electrons_per_atom": 3.0, "centre_eV": -2.31, "lower_mark_eV": -5.7, "upper_mark_eV": -0.3}, "Pt 5d": {"electrons_per_atom": 8.8, "centre_eV": -4.28, "lower_mark_eV": -5.3, "upper_mark_eV": -2.4}, "Si 3p": {"electrons_per_atom": 3.1, "centre_eV": -3.21, "lower_mark_eV": -5.7, "upper_mark_eV": -1.0}}, "states_at_the_fermi_level_per_eV_per_atom": 0.88, "mean_states_per_eV_per_atom_in_ranges_from_the_fermi_level": {"−1.5 to 0 eV": 0.68, "−0.3 to 0 eV": 0.86, "0 to 0.3 eV": 0.86, "0 to 1.5 eV": 0.66}, "shares_at_the_fermi_level_percent": {"Zr 4d": 71, "Pt 5d": 11, "Si 3p": 6, "the rest": 12}, "states_at_the_fermi_level_per_eV_per_atom_of_its_element": {"Zr 4d": 1.25, "Pt 5d": 0.39, "Si 3p": 0.22}}, "structure": {"cell": {"a": 3.88, "b": 3.774, "c": 10.273}, "sites": [["Zr", "2a", 0, 0, 0], ["Zr", "2b", 0.5, 0, 0.2951], ["Pt", "2a", 0, 0, 0.7212], ["Si", "2b", 0.5, 0, 0.5636]], "relaxed_in": "r²SCAN", "starting_structure": "a calculated one from the Alexandria database"}, "ground_state": {"method": "r²SCAN", "program": "our DFT code", "energy_above_hull_meV_per_atom": 77, "magnetic_order": "none"}, "notes_on_the_results": {"notes": ["Within 1.5 eV of the Fermi level the density of states, per eV and atom and averaged over about 0.1 eV, is highest (0.92) at +0.60 eV. It stays above half of that from −2.58 to +0.88 eV, which reaches beyond those 1.5 eV. Within 1.5 eV of the Fermi level it is lowest (0.31) at the upper end of that range."]}, "run_times": {"this_property": ["Our DFT code, r²SCAN single point with density of states (4 atoms, 900 k-points, 6,137-point k-mesh for the density of states): 18 s on 16 vCPUs (AMD EPYC)."]}}